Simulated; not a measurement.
{"formula": "Ba7Ag4Au", "space_group": "Cm", "property": "relaxed structure and formation energy", "method": {"name": "r²SCAN", "program": "dft", "known_error": "On alloys and other crystals with few anions or none in our tests, it missed measured formation enthalpies by 0.05 eV per atom and volumes by 1.5% on average. Its competing phases and elements may have used any of our builds. Put on one zero, their energies agreed within 0.13 meV per atom in nine of ten, but about one magnetic run in fifty ended in another state."}, "notes": ["A learned potential took the relaxation's first steps, and DFT finished it. No distortion of lower symmetry was looked for, except any that an order of spins or orbitals brings, so the crystal may be unstable against one.", "The values with spin–orbit coupling rest on a further run, with no atom moved. All the others leave it out.", "The hull is built from a list of measured and predicted phases of these elements, in the same method. Most of those were relaxed by a learned potential and then loosely by DFT, which in a few left the potential's cell as it was.", "In our tests the cohesive energies of 22 transition metals missed by 0.4 eV per atom on average, and a compound carries its elements' errors in proportion.", "The states at the Fermi level are averaged over about 0.1 eV.", "A label such as Ba1 counts that element's sites, in the structure's order.", "The formation energy is relative to bcc Ba, fcc Ag and fcc Au.", "Our list of phases has no other structure of this formula, so none was compared."], "structure": {"cell": {"a": 15.792, "b": 4.689, "c": 14.461, "beta": 104.66}, "sites": [["Ba", "2a", 0, 0, 0], ["Ba", "2a", 0.0711, 0, 0.5627], ["Ba", "2a", 0.2911, 0, 0.4203], ["Ba", "2a", 0.3817, 0, 0.7319], ["Ba", "2a", 0.5357, 0, 0.2755], ["Ba", "2a", 0.6906, 0, 0.8296], ["Ba", "2a", 0.7695, 0, 0.1389], ["Ag", "2a", 0.036, 0, 0.7814], ["Ag", "2a", 0.3347, 0, 0.9723], ["Ag", "2a", 0.7363, 0, 0.5915], ["Ag", "2a", 0.9167, 0, 0.3541], ["Au", "2a", 0.1512, 0, 0.2061]], "relaxed_in": "r²SCAN", "before_relaxation": {"source": "a calculated one from the Alexandria database", "space_group": "Cm", "cell": {"a": 15.929, "b": 4.727, "c": 14.537, "beta": 104.84}, "sites": [["Ba", "2a", 0, 0, 0], ["Ba", "2a", 0.0713, 0, 0.5625], ["Ba", "2a", 0.2914, 0, 0.4197], ["Ba", "2a", 0.3807, 0, 0.733], ["Ba", "2a", 0.5373, 0, 0.2767], ["Ba", "2a", 0.6896, 0, 0.8277], ["Ba", "2a", 0.7708, 0, 0.1384], ["Ag", "2a", 0.035, 0, 0.7808], ["Ag", "2a", 0.3335, 0, 0.9713], ["Ag", "2a", 0.7366, 0, 0.5901], ["Ag", "2a", 0.9175, 0, 0.3539], ["Au", "2a", 0.1521, 0, 0.2054]]}}, "values": {"formation_energy_eV_per_atom": -0.264, "energy_above_hull_meV_per_atom": 59, "cohesive_energy_eV_per_atom": 2.69, "band_gap_eV": 0.0, "states_at_fermi_level_per_eV_per_atom": 0.71, "unenhanced_sommerfeld_coefficient_mJ_per_K2_per_mol_of_atoms": 1.68, "density_g_per_cm3": 5.1, "volume_Å3_per_atom": 43.16, "magnetic_order": "none", "formation_energy_with_spin_orbit_eV_per_atom": -0.262, "band_gap_with_spin_orbit_eV": 0.0, "states_at_fermi_level_with_spin_orbit_per_eV_per_atom": 0.71, "dimensions_of_bonding": 3, "is_polar": true, "nearest_neighbours_Å": {"Ba–Au": 3.28, "Ba–Ag": 3.33}, "neighbours": {"Ba1": "1 Au at 3.31 Å and 3 Ag (1 at 3.35 and 2 at 3.46 Å)", "Ba2": "4 Ag (1 at 3.35, 1 at 3.37 and 2 at 3.45 Å)", "Ba3": "1 Au at 3.32 Å and 4 Ag (2 at 3.36 and 2 at 3.67 Å)", "Ba4 and Ba6": "5 Ag at 3.33 to 3.73 Å [square pyramid]", "Ba5": "2 Au at 3.28 Å and 2 Ag at 3.38 Å", "Ba7": "2 Au at 3.29 Å and 3 Ag (1 at 3.38 and 2 at 3.69 Å)", "Ag1": "6 Ba (4 at 3.33 and 2 at 3.35 Å) [octahedron, angles 85 to 95°]", "Ag2 and Ag3": "7 Ba at 3.45 to 3.73 Å", "Ag4": "6 Ba (2 at 3.36, 1 at 3.37 and 3 at 3.38 Å) [octahedron, angles 87 to 95°]", "Au": "6 Ba at 3.28 to 3.32 Å [octahedron, angles 87 to 94°]"}, "lowest_mixture_of_other_formulas": [{"formula": "BaAg", "space_group": "Pnma", "share_of_atoms": 0.667, "formation_energy_eV_per_atom": -0.267, "structure_is_from": "the Materials Project"}, {"formula": "Ba3Au", "space_group": "P6_322", "share_of_atoms": 0.333, "formation_energy_eV_per_atom": -0.436, "structure_is_from": "our own calculations"}], "energy_above_that_mixture_meV_per_atom": 59}, "notes_on_the_results": {"notes": ["No lower state came from starting with parallel or opposed spins. The relaxation ended with a net 0.27 μB in its cell of 12 atoms, which counts as only a trace, so the final run had no spin."]}, "run_times": {"relaxation_and_ground_state": ["The learned potential PET-MAD, first guess at the structure, which DFT may not use (12 atoms): 12 s on 4 vCPUs (AMD EPYC).", "r²SCAN single point, 2 runs (12 atoms): 29 s (80 k-points, light settings) and 65 s (25 k-points, spin-polarised) on 4 vCPUs (AMD EPYC).", "r²SCAN single point, 11 runs (12 atoms, 80 k-points, spin-polarised, light settings): 23 to 84 s each on 16 vCPUs (AMD EPYC), summing to 8.7 min.", "r²SCAN relaxation, 2 runs (12 atoms): 28 s (225 k-points, 2 steps) and 1.9 min (80 k-points, spin-polarised, 6 steps) on 16 vCPUs (AMD EPYC).", "r²SCAN single point with band energies (12 atoms, 108 k-points, bands at 168 k-points): 50 s on 16 vCPUs (AMD EPYC).", "r²SCAN single point with density of states (12 atoms, 40 k-points, 320-point k-mesh for the density of states): 27 s on 16 vCPUs (AMD EPYC).", "r²SCAN+SOC single point with density of states (12 atoms, 40 k-points, 320-point k-mesh for the density of states): 2.1 min on 16 vCPUs (AMD EPYC).", "Together these used 4.0 vCPU-hours."]}}